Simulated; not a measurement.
{"formula": "CdSe", "space_group": "P6_3mc", "property": "point defect", "of": {"defect": "La on Cd's site"}, "method": {"name": "DD-RSH-CAM supercell at one k-point, with the atoms relaxed from where r²SCAN+rVV10 left them after a search in PBEsol, and corrected for its size, with r²SCAN+rVV10's changes of energy in a larger supercell of 96 atoms", "program": "VASP 6.6.1, with our DFT code for the band gap and the permittivities, and pydefect 0.10.1 for the correction", "known_error": "Seventeen donors' levels were 0.19 eV from measured ones on average, but the six deeper than 0.1 eV were 0.4 off and the worst 1.7; those tests had no larger supercell and no relaxation in the hybrid. This method failed a later check on impurities of many sorts, though it would have passed without the cases in Ge. It missed 6 of 24 measured levels, and we allowed at most a fifth. With each missed one put at a band edge, it was off by 19% of the gap on average, and a guess of mid-gap by 28%. That leaves out 82 more, which it hadn't settled or hadn't been run for. Of the 17 in hosts other than Ge it missed 3, and was off by 14%, against that guess's 25%."}, "notes": ["Charges from +1 to −1 were calculated, in a supercell of 48 atoms whose images lie 11.1 Å apart. There, at one mean-value k-point, away from Γ, VASP relaxed eleven defect structures with PBEsol, and then, with r²SCAN+rVV10, the best at each charge that the defect held. A relaxation stops, often at its first step in the second functional, once it is predicted to gain under 4 meV more in the first or 8 meV in the second, and that gain is counted. One that runs out of steps may have up to 50 meV left. The size correction (after Kumagai and Oba) uses a static permittivity of 9.4 to 9.9 by axis.", "Only the nearest neighbours are listed, so longer bonds may be left out.", "A shallow level's depth isn't the hybrid's own, since the model takes its mass and permittivity from the study in r²SCAN."], "caution": "Some of these results are doubtful; see the notes after them.", "values": {"host_band_gap_eV": 2.1, "stable_charges": [1, 0], "further_charges_may_be_stable": true, "transition_levels": [{"charges": "+1/0", "above_valence_band_eV": 2.09, "below_conduction_band_eV": 0.02, "kind": "shallow donor"}]}, "structure": {"cell": {"a": 4.317, "c": 7.042}, "sites": [["Cd", "2b", "1/3", "2/3", 0], ["Se", "2b", "1/3", "2/3", 0.3757]], "relaxed_in": "r²SCAN+rVV10", "starting_structure": "a measured one from the Crystallography Open Database"}, "ground_state": {"method": "r²SCAN+rVV10", "program": "our DFT code", "energy_above_hull_meV_per_atom": 0, "magnetic_order": "none"}, "notes_on_the_results": {"notes": ["VASP then relaxed the perfect cell and two of the defect's structures in DD-RSH-CAM, on the same lattice but without dispersion forces. The perfect cell's atoms hardly moved. The valence-band top is the perfect cell's highest level, moved by r²SCAN's step from its k-point to the true top, and the gap of 2.1 eV is DD-RSH-CAM's by our DFT code. DD-RSH-CAM's share of exact exchange falls from 100% at short range to 16% at long range, which is the inverse of the crystal's electronic permittivity, and is half way between at 0.4 Å.", "With r²SCAN+rVV10, VASP also relaxed the states that are stable or nearly so in a larger supercell, of 96 atoms whose images lie 14.1 Å apart, and corrected them likewise. That changed their energies by +0.04 eV at +1. DD-RSH-CAM wasn't run in that cell, and its energies at those charges are given the same changes.", "As the Fermi level rises through the gap, the defect's charge goes from +1 to 0. (+1/0) is shallow: no deeper state of its electron was found, and a hydrogen-like model with a calculated band mass of 0.11 free-electron masses binds it by roughly 0.017 eV. No negative state was found to be stable in the gap.", "Counting from the valence-band top, the study from r²SCAN+rVV10's energies, in HSE06's gap of 1.6 eV, has (+1/0) shallow, about 0.017 eV from the conduction-band bottom by a hydrogen-like model.", "At a charge of +1, it has 4 Se at 2.84 to 2.91 Å, where Cd had 4 Se at 2.64 Å, and lies 0.4 Å off the site.", "In DD-RSH-CAM some of the charge is in a band at a charge of 0, so that state is left out.", "The defect's own relaxation in DD-RSH-CAM gained 0.01 eV at +1.", "Where La has a partly filled d or f shell, its levels are less sure, since its starting structures and spins come from semilocal functionals, and a hybrid too can misplace such a shell. At a charge of −1 the extra electrons spread widely from each of the search's usual starting structures that settled in PBEsol, whose conduction band lies too low. So four distorted starting structures were relaxed again at a k-point where that band lies 0.75 eV higher. The lowest structure that kept those electrons localised gave no such state back at the usual k-point, with its atoms held. A DX centre isn't ruled out.", "These further numbers aren't settled. A state at a charge of 0 isn't counted, since some of the charge is in a band. If it is counted, then by DD-RSH-CAM's own states, at +1 and 0, (+1/0) lies 0.65 eV inside the conduction band. The energy of so spread an electron depends on the cell. At its one k-point, the perfect crystal's lowest empty level lies 1.13 eV above the conduction-band bottom, and the electron gains up to 0.26 eV by exchange with itself.", "The functionals r²SCAN+rVV10, HSE06 and DD-RSH-CAM agree that this defect can turn positive (a donor level), and that it is stable at a charge of +1 and 0. A level counts here however deep it is, and needn't dope the crystal. Further charges may be stable in each. The one level that can be compared is (+1/0): r²SCAN+rVV10, HSE06 and DD-RSH-CAM make it shallow by the same hydrogen-like model, and differ by 1% of the gap. These results aren't independent: each hybrid starts from r²SCAN+rVV10's structures and spins and tries no other charge, and r²SCAN+rVV10 takes HSE06's band edges.", "Across a series of dopants on Cd's site in this crystal, r²SCAN+rVV10, HSE06 and DD-RSH-CAM agree on the trend of the levels that all three give as values. Among 6 dopants, 11 pairs of those levels have the same charges and lie at least 5% of the gap apart in some functional, and all three put 11 of these pairs in the same order. That leaves out any level that one of them doesn't settle, on which they may agree less. On whether a dopant can turn positive, negative, both or neither anywhere in the gap, they agree for 6 of the 6 whose stable charges all three give.", "The remaining notes are on the crystal's structure and ground state.", "At its size, the gap in r²SCAN+rVV10 is typically 20 to 40% too narrow, by our tests, and can be under half the real one."]}, "run_times": {"this_property": ["Our DFT code, r²SCAN DFPT permittivity and Born charges with their ground state (4 atoms, 245 k-points, 700-point k-mesh for the density and further k-points of its own for the field's response): 73 s on 4 vCPUs (AMD EPYC).", "Our DFT code, RPA@r²SCAN dielectric matrix at one q-point with its ground state (4 atoms, 2×2×2 k-mesh, 1,020 empty bands, 150 eV screening cutoff): 9 s on 16 vCPUs (AMD EPYC).", "Our DFT code, DD-RSH-CAM single point (4 atoms, 196 k-points): 21 s on 16 vCPUs (AMD EPYC).", "Our DFT code, r²SCAN single point, 2 runs (4 atoms): 6 s (108 k-points) and 7 s (486 k-points) on 4 vCPUs (AMD EPYC).", "Our DFT code, r²SCAN single point with band energies, 3 runs (4 atoms): from 5 s (108 k-points, bands at 3 k-points) to 8 s (108 k-points, bands at 64 k-points) on 4 vCPUs (AMD EPYC), summing to 20 s.", "Our DFT code, HSE06 single point (4 atoms, 196 k-points): 13 s on 16 vCPUs (AMD EPYC).", "Our DFT code, r²SCAN DFPT Γ-point phonons, permittivity and Born charges with their ground state (4 atoms, 245 k-points, 700-point k-mesh for the density and further k-points of its own for the field's response): 83 s on 4 vCPUs (AMD EPYC).", "pydefect, finite-size charge corrections, 13 runs: 2 to 4 s each on 4 vCPUs (AMD EPYC), summing to 31 s.", "Its runs, timed or not, include those on the perfect crystal, and the semilocal search for the defect's structures."]}}